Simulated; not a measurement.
{"formula": "Li4Ca3Mn2N6", "space_group": "C2/m", "property": "magnetic ground state among collinear orders", "method": {"name": "r²SCAN", "program": "dft", "known_error": "On insulators without a U in our tests, it told rightly whether a magnet has a net moment or is an antiferromagnet in 124 of 135, missed measured ordered moments by 0.4 μB on average, and gave an order to 9 of 22 that really have none. Its competing phases and elements may have used any of our builds. Put on one zero, their energies agreed within 0.13 meV per atom in nine of ten, but about one magnetic run in fifty ended in another state."}, "notes": ["The moments are spins alone, and a site's is that within a sphere whose radius is about 0.4 of its atom's shortest bond.", "A label such as N1 counts that element's sites, in the structure's order."], "caution": "Some of these results are doubtful; see the notes after them.", "values": {"magnetic_order": "antiferromagnetic", "kind_of_order_is_decided_in_this_method": true, "net_moment_μB_per_formula_unit": 0.0, "site_moments_μB": {"Mn": [1.5, -1.5], "N1": [0.04, -0.04]}, "list_of_orders": [{"order": "the ground state's order (spins opposed in none of the Mn–Mn pairs at 2.38 Å, all at 4.25 Å, all at 4.90 Å and half at 5.47 Å)", "energy_meV_per_magnetic_atom": -17.1}, {"order": "spins opposed in none of the Mn–Mn pairs at 2.38 Å, none at 4.25 Å, all at 4.90 Å and half at 5.47 Å", "energy_meV_per_magnetic_atom": -13.4}, {"order": "spins opposed in none of the Mn–Mn pairs at 2.38 Å, all at 4.25 Å, none at 4.90 Å and all at 5.47 Å", "energy_meV_per_magnetic_atom": -9.9}, {"order": "spins opposed in none of the Mn–Mn pairs at 2.38 Å, none at 4.25 Å, none at 4.90 Å and all at 5.47 Å", "energy_meV_per_magnetic_atom": -7.2}, {"order": "parallel spins", "energy_meV_per_magnetic_atom": 0}, {"order": "spins opposed in all of the Mn–Mn pairs at 2.38 Å, none at 4.25 Å, all at 4.90 Å and all at 5.47 Å", "energy_meV_per_magnetic_atom": 76}]}, "structure": {"cell": {"a": 5.855, "b": 9.729, "c": 5.982, "beta": 90.3}, "sites": [["Li", "8j", 0.1369, 0.3295, 0.872], ["Ca", "2a", 0, 0, 0], ["Ca", "4h", 0, 0.1782, 0.5], ["Mn", "4i", 0.3835, 0, 0.6626], ["N", "4i", 0.2884, 0, 0.3567], ["N", "8j", 0.2155, 0.3473, 0.2082]], "relaxed_in": "r²SCAN", "starting_structure": "a calculated one from the Open Quantum Materials Database"}, "ground_state": {"method": "r²SCAN", "program": "dft", "energy_above_hull_meV_per_atom": 35}, "notes_on_the_results": {"notes": ["By their coarse meshes of k-points, the list's energies can be several meV off.", "Spins are parallel out to 2.38 Å, and opposed in all of the Mn–Mn pairs at 4.25 Å and in all at 4.88 Å. The spins form alternating (111) layers, 3.8 Å apart.", "This is the lowest state found from 18 collinear starts. The list's distances and energies, per Mn, are from rougher runs with fewer k-points, on the structure relaxed from parallel spins. With the two compared states relaxed and with the full k-points, this state lies 17.9 meV per Mn below parallel spins. The list leaves out further states, from −5.9 up. In the list, the state at +76 is a metal.", "Without a U, the gap in r²SCAN of a compound with moments on an open d shell can be several times too narrow."]}}